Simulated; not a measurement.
{"formula": "NaBaP3O9·3H2O", "space_group": "P-1", "property": "spin–orbit splittings at the band edges", "method": {"name": "r²SCAN with spin–orbit coupling", "program": "dft", "known_error": "In our tests on 11 semiconductors with no atom heavier than tellurium, r²SCAN's split-off energies were typically 5% under the measured ones (in Carrier and Wei, arXiv:cond-mat/0403409), while its gaps are usually too narrow, and its spin splittings have had only one test against measurement (Sakano et al., arXiv:1205.3005)."}, "notes": ["The bands, and so the gap, were made self-consistent with spin–orbit coupling, with no atom moved.", "The crystal has an inversion, which with time reversal keeps every level twofold, so no band's spins are split.", "Coordinates of k are in the reciprocal axes of the conventional cell.", "The remaining notes are on the crystal's structure and ground state.", "The gap in r²SCAN is typically 20 to 30% too narrow, by our tests."], "values": {"r²SCAN_gap_without_the_coupling_eV": 6.06, "r²SCAN_gap_with_the_coupling_eV": 6.06, "valence_top_at": "near k = (0.46, 0.42, 0.04)", "conduction_bottom_at": "Γ", "valence_spin_splitting_meV": 0, "valence_spin_splitting_coefficient_α_eV_Å": 0, "conduction_spin_splitting_meV": 0, "conduction_spin_splitting_coefficient_α_eV_Å": 0}, "structure": {"cell": {"a": 7.011, "b": 8.984, "c": 9.997, "alpha": 63.15, "beta": 83.9, "gamma": 75.66}, "sites": [["Na", "2i", 0.2077, 0.3706, 0.1281], ["Ba", "2i", 0.0452, 0.2412, 0.8018], ["H", "2i", 0.2107, 0.3336, 0.4665], ["H", "2i", 0.2921, 0.9723, 0.3459], ["H", "2i", 0.2738, 1.0149, 0.1358], ["H", "2i", 0.3258, 0.9124, 0.0387], ["H", "2i", 0.3962, 0.3586, 0.5156], ["H", "2i", 0.4841, 0.036, 0.2701], ["P", "2i", 0.1489, 0.6969, 0.5845], ["P", "2i", 0.2135, 0.7753, 0.8237], ["P", "2i", 0.456, 0.4738, 0.8023], ["O", "2i", 0.0043, 0.4029, 0.3364], ["O", "2i", 0.0675, 0.6907, 0.9335], ["O", "2i", 0.1455, 0.7923, 0.419], ["O", "2i", 0.1527, 0.8259, 0.6546], ["O", "2i", 0.2189, 0.9817, 0.0691], ["O", "2i", 0.2654, 0.927, 0.8206], ["O", "2i", 0.2908, 0.2991, 0.5542], ["O", "2i", 0.3276, 0.577, 0.2077], ["O", "2i", 0.3407, 0.0671, 0.2664], ["O", "2i", 0.3384, 0.3476, 0.9003], ["O", "2i", 0.3666, 0.5712, 0.633], ["O", "2i", 0.4176, 0.6336, 0.8445]], "relaxed_in": "r²SCAN", "starting_structure": "a measured one from the Crystallography Open Database"}, "ground_state": {"method": "r²SCAN", "program": "dft", "energy_above_hull_meV_per_atom": 35, "magnetic_order": "none"}, "notes_on_the_results": {"notes": ["Without the coupling, neither edge is a threefold level that lies clear of the other bands, so no split-off energy is given."]}, "run_times": {"this_property": ["r²SCAN+SOC single point with band energies (46 atoms, 24 k-points, with a search for the band edges over many further k-points): 54 s on 16 vCPUs (AMD EPYC)."]}}